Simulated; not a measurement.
{"formula": "Na3LiZr2O6", "space_group": "C2/m", "property": "Bader charges", "method": {"name": "r²SCAN, with Bader's analysis of the density", "program": "our DFT code", "known_error": "In our tests on over 100 crystals, our DFT code's and VASP's mean charges of an element differed by 0.01 e in the median, and by about 0.3 e at most, in perchlorates, where our DFT code's match a calculation with all the electrons."}, "notes": ["A Bader charge is not an oxidation state: in a salt it's usually smaller, and in an alloy it also counts how the atoms share the space.", "Our own script averages the atoms' charges, and gives any maximum of the density on a bond between two like atoms of a non-metal or metalloid to those atoms.", "The remaining notes are on the crystal's structure and ground state.", "The gap in r²SCAN is typically 20 to 30% too narrow, by our tests."], "structure": {"cell": {"a": 5.528, "b": 9.554, "c": 5.721, "beta": 108.84}, "sites": [["Na", "2a", 0, 0, 0], ["Na", "4g", 0, 0.3431, 0], ["Li", "2d", 0, 0.5, 0.5], ["Zr", "4h", 0, 0.1675, 0.5], ["O", "4i", 0.2137, 0, 0.7108], ["O", "8j", 0.2489, 0.3215, 0.7103]], "relaxed_in": "r²SCAN", "starting_structure": "a calculated one from the Alexandria database"}, "values": {"mean_charges_e": {"Na": 0.87, "Li": 0.91, "Zr": 2.59, "O": -1.45}, "mean_basin_volumes_Å3": {"Na": 8.0, "Li": 3.4, "Zr": 10.1, "O": 15.9}}, "ground_state": {"method": "r²SCAN", "program": "our DFT code", "energy_above_hull_meV_per_atom": 5, "magnetic_order": "none"}, "run_times": {"this_property": ["Our DFT code, r²SCAN single point with Bader charges (12 atoms, 256 k-points): 14 s on 4 vCPUs (AMD EPYC)."]}}